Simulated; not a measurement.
{"formula": "Sr2MgZn4Ge3", "space_group": "P-4m2", "property": "relaxed structure and formation energy", "method": {"name": "r²SCAN", "program": "dft", "known_error": "On alloys and other crystals with few anions or none in our tests, it missed measured formation enthalpies by 0.05 eV per atom and volumes by 1.5% on average. Its competing phases and elements may have used any of our builds. Put on one zero, their energies agreed within 0.13 meV per atom in nine of ten, but about one magnetic run in fifty ended in another state."}, "notes": ["A learned potential took the relaxation's first steps, and DFT finished it. No distortion of lower symmetry was looked for, except any that an order of spins or orbitals brings, so the crystal may be unstable against one.", "The hull is built from a list of measured and predicted phases of these elements, in the same method. Most of those were relaxed by a learned potential and then loosely by DFT, which in a few left the potential's cell as it was.", "The states at the Fermi level are averaged over about 0.1 eV.", "A label such as Zn1 counts that element's sites, in the structure's order.", "Our list of phases has no other structure of this formula, so none was compared."], "values": {"formation_energy_eV_per_atom": -0.407, "energy_above_hull_meV_per_atom": 50, "cohesive_energy_eV_per_atom": 2.69, "band_gap_eV": 0.0, "states_at_fermi_level_per_eV_per_atom": 0.21, "unenhanced_sommerfeld_coefficient_mJ_per_K2_per_mol_of_atoms": 0.5, "density_g_per_cm3": 5.48, "volume_Å3_per_atom": 20.57, "magnetic_order": "none", "dimensions_of_bonding": 3, "is_polar": false, "nearest_neighbours_Å": {"Zn–Ge": 2.51, "Mg–Zn": 2.67, "Sr–Ge": 3.26}, "neighbours": {"Sr": "6 Ge (4 at 3.26 and 2 at 3.63 Å), 8 Zn (4 at 3.32 and 4 at 3.40 Å) and 2 Mg at 3.63 Å [1 more Ge at 4.09 Å]", "Mg": "4 Zn at 2.67 Å, 4 Ge at 3.04 Å and 4 Sr at 3.63 Å [distorted cuboctahedron]", "Zn1 and Zn2": "4 Ge at 2.60 Å, 4 Zn at 3.04 Å and 4 Sr at 3.40 Å", "Zn3": "3 Ge (1 at 2.51 and 2 at 2.67 Å), 2 Mg at 2.67 Å and 4 Sr at 3.32 Å", "Ge1": "4 Zn at 2.67 Å, 4 Mg at 3.04 Å and 4 Sr at 3.63 Å [distorted cuboctahedron]", "Ge2": "5 Zn (1 at 2.51 and 4 at 2.60 Å) and 4 Sr at 3.26 Å"}, "lowest_mixture_of_other_formulas": [{"formula": "SrZnGe", "space_group": "P6_3/mmc", "share_of_atoms": 0.379, "formation_energy_eV_per_atom": -0.63, "structure_is_by_analogy": true}, {"formula": "SrZn2Ge2", "space_group": "I4/mmm", "share_of_atoms": 0.309, "formation_energy_eV_per_atom": -0.42, "structure_is_from": "the Materials Project"}, {"formula": "Sr4Zn51", "space_group": "R-3", "share_of_atoms": 0.162, "formation_energy_eV_per_atom": -0.219, "structure_is_from": "the Materials Project"}, {"formula": "Mg2Ge", "space_group": "Fm-3m", "share_of_atoms": 0.15, "formation_energy_eV_per_atom": -0.351, "structure_is_from": "the Materials Project"}], "energy_above_that_mixture_meV_per_atom": 50}, "structure": {"cell": {"a": 4.301, "c": 11.121}, "sites": [["Sr", "2g", 0, 0.5, 0.2631], ["Mg", "1a", 0, 0, 0], ["Zn", "1c", 0.5, 0.5, 0.5], ["Zn", "1d", 0, 0, 0.5], ["Zn", "2g", 0, 0.5, 0.8572], ["Ge", "1b", 0.5, 0.5, 0], ["Ge", "2g", 0, 0.5, 0.6312]], "relaxed_in": "r²SCAN", "before_relaxation": {"source": "a calculated one from the Alexandria database", "space_group": "P-4m2", "cell": {"a": 4.341, "c": 11.257}, "sites": [["Sr", "2g", 0, 0.5, 0.263], ["Mg", "1a", 0, 0, 0], ["Zn", "1c", 0.5, 0.5, 0.5], ["Zn", "1d", 0, 0, 0.5], ["Zn", "2g", 0, 0.5, 0.8575], ["Ge", "1b", 0.5, 0.5, 0], ["Ge", "2g", 0, 0.5, 0.6316]]}}, "notes_on_the_results": {"notes": ["The formation energy is relative to fcc Sr (ferromagnetic in r²SCAN, unlike the real metal; the moments lower that metal by about 8 meV per Sr atom), hcp Mg, hcp Zn and diamond Ge.", "No lower state came from starting with parallel spins.", "Its electrons could fill whole bands, but these overlap the next by at least 1.61 eV."]}, "run_times": {"relaxation_and_ground_state": ["The learned potential PET-MAD, first guess at the structure, which DFT may not use (10 atoms): 11 s on 4 vCPUs (AMD EPYC).", "r²SCAN single point, 5 runs (10 atoms): from 12 s (144 k-points, light settings) to 31 s (432 k-points) on 4 vCPUs (AMD EPYC), summing to 1.8 min.", "r²SCAN relaxation (10 atoms, 196 k-points, 5 steps): 10 s on 16 vCPUs (AMD EPYC).", "r²SCAN single point with band energies (10 atoms, 256 k-points, bands at 121 k-points): 17 s on 16 vCPUs (AMD EPYC).", "Together these used 15 vCPU-minutes."]}}